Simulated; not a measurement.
{"formula": "MoN", "space_group": "P6_3mc", "property": "the elastic constants, and the bulk, shear and Young's moduli", "method": {"name": "small strains, starting from the crystal as relaxed in LAK", "program": "VASP 6.6.1", "run_in": "LAK", "as_run": ["VASP strained the relaxed crystal, in LAK."], "in_general": "The cell is strained slightly along each independent direction, its atoms are relaxed, and the elastic constants are read from the stresses, in the ground state's own method and magnetic order. The moduli are Hill's means for a dense polycrystal at 0 K. They say how a perfect crystal gives at first, and nothing of when it yields or breaks. Our DFT code, VASP or ABINIT gives the forces and stresses, and our own scripts fit the constants to them. Outside our DFT code they also relax the atoms, and they correct VASP's stress for its cutoff."}, "notes": ["VASP strained the relaxed crystal, in LAK."], "caution": "Some of these results are doubtful; see the notes after them.", "values": {"bulk_modulus_in_GPa": null, "shear_modulus_in_GPa": null, "Young's_modulus_in_GPa": null}, "structure": {"cell": {"a": 5.799, "c": 5.685}, "sites": [["Mo", "2a", 0, 0, 0], ["Mo", "6c", 0.4834, 0.5166, 0.0048], ["N", "2b", "1/3", "2/3", 0.7284], ["N", "6c", 0.1665, 0.8335, 0.2612]], "relaxed_in": "LAK", "starting_structure": "a measured one from the Crystallography Open Database"}, "notes_on_the_results": {"notes": ["Stiffness: a strain of about 2% moves atoms by up to 0.18 Å, which gains up to 12 meV per atom, so the crystal is unstable or nearly so, and there are no reliable elastic constants.", "A linear fit to the stresses all the same gives, in GPa, C₁₁ = 466, C₁₂ = 195, C₁₃ = 206, C₃₃ = 690, C₄₄ = 242 (atoms relaxed under strains of about 2%, x along a and y in the plane of a and b). Hill's mean of those gives a bulk modulus of 310 GPa and a shear modulus of 185 GPa. These numbers may be far off, and don't count as results."]}, "run_times": {"this_calculation": ["The learned potential PET-OMat, finite-difference Hessian to precondition DFT's relaxation, 4 runs (16 atoms): 13 to 15 s each on 4 vCPUs (AMD EPYC), summing to 56 s.", "VASP, LAK relaxation in a fixed cell for the elastic constants, 2 runs (16 atoms, 10×10×10 k-mesh): 13 min (4 steps) and 23 min (5 steps) on 16 vCPUs.", "VASP, LAK relaxation in a fixed cell for the elastic constants, 2 runs (16 atoms, 10×10×10 k-mesh): 60 min (10 steps) and 2.5 h (16 steps) on 32 vCPUs (AMD EPYC).", "VASP, LAK single point for the elastic constants (16 atoms, 10×10×10 k-mesh): 4.9 min on 16 vCPUs (AMD EPYC).", "Together these used 124 vCPU-hours."]}}